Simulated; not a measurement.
{"formula": "LaBiS3", "space_group": "P2_1/c", "property": "Bader charges", "method": {"name": "r²SCAN+rVV10, with Bader's analysis of the density", "program": "our DFT code", "known_error": "In our tests on over 100 crystals, our DFT code's and VASP's mean charges of an element differed by 0.01 e in the median, and by about 0.3 e at most, in perchlorates, where our DFT code's match a calculation with all the electrons."}, "notes": ["Sites are numbered by element in the order of the structure's list, and are given only where an element's atoms differ by 0.05 e or more.", "A Bader charge is not an oxidation state: in a salt it's usually smaller, and in an alloy it also counts how the atoms share the space.", "Our own script averages the atoms' charges, and gives any maximum of the density on a bond between two like atoms of a non-metal or metalloid to those atoms.", "The values leave out spin–orbit coupling.", "The remaining notes are on the crystal's structure and ground state.", "Without spin–orbit coupling, the gap in r²SCAN+rVV10 of a compound of Pb, Bi or Po can be far wider than the real one, as it is in PbTe and Bi₂Te₃.", "With spin–orbit coupling a gap in r²SCAN+rVV10 is usually too narrow, so it needn't be nearer the real one than the gap without."], "structure": {"cell": {"a": 7.402, "b": 7.248, "c": 9.728, "beta": 95.81}, "sites": [["La", "4e", 0.0598, 0.238, 0.1546], ["Bi", "4e", 0.424, 0.7226, 0.5875], ["S", "4e", 0.1135, 0.6219, 0.1086], ["S", "4e", 0.2208, 0.0476, 0.9313], ["S", "4e", 0.3479, 0.5238, 0.8017]], "relaxed_in": "r²SCAN+rVV10", "starting_structure": "a calculated one from the Alexandria database"}, "values": {"mean_charges_e": {"La": 1.94, "Bi": 1.36, "S": -1.1}, "charges_of_unlike_sites_e": {"S1": -1.11, "S2": -1.14, "S3": -1.04}, "mean_basin_volumes_Å3": {"La": 21.6, "Bi": 23.4, "S": 28.3}}, "ground_state": {"method": "r²SCAN+rVV10", "program": "our DFT code", "energy_above_hull_meV_per_atom": 86, "magnetic_order": "none"}, "notes_on_the_results": {"notes": ["The remaining notes are on the crystal's structure and ground state.", "The crystal lies 86 meV per atom above another structure of this formula, one built by analogy with a form of LaTmS₃, in space group P2_1/m."]}, "run_times": {"this_property": ["Our DFT code, r²SCAN+rVV10 single point with Bader charges (20 atoms, 72 k-points): 17 s on 16 vCPUs (AMD EPYC)."]}}